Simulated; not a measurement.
{"formula": "Cs2As2O5", "space_group": "P1", "property": "relaxed structure and formation energy", "method": {"name": "r²SCAN", "program": "dft", "known_error": "On oxides and halides in our tests, it missed measured formation enthalpies by 0.07 eV per atom and volumes by 1% on average. Its competing phases and elements may have used any of our builds. Put on one zero, their energies agreed within 0.13 meV per atom in nine of ten, but about one magnetic run in fifty ended in another state."}, "notes": ["The hull is built from a list of measured and predicted phases of these elements, in the same method. Most of those were relaxed by a learned potential and then loosely by DFT, which in a few left the potential's cell as it was.", "A label such as Cs1 counts that element's sites, in the structure's order.", "The formation energy is relative to bcc Cs, black As (not its usual form) and O₂ molecules.", "Our list of phases has no other structure of this formula, so none was compared.", "The gap in r²SCAN is typically 20 to 30% too narrow, by our tests."], "caution": "Some of these results are doubtful; see the notes after them.", "structure": {"cell": {"a": 5.131, "b": 7.056, "c": 6.637, "alpha": 60.44, "beta": 74.12, "gamma": 62.89}, "sites": [["Cs", "1a", 0, 0, 0], ["Cs", "1a", 0.2055, 0.2985, 0.3352], ["As", "1a", 0.4052, 0.5779, 0.6211], ["As", "1a", 0.7821, 0.7292, 0.7019], ["O", "1a", 0.078, 0.4699, 0.8342], ["O", "1a", 0.0891, 0.8454, 0.5232], ["O", "1a", 0.5171, 0.5654, 0.8615], ["O", "1a", 0.6046, -0.0605, 0.7936], ["O", "1a", 0.6743, 0.765, 0.454]], "relaxed_in": "r²SCAN", "before_relaxation": {"source": "a guess, made by putting other elements into a known structure and scaling its cell", "space_group": "P1", "cell": {"a": 5.628, "b": 5.798, "c": 6.239, "alpha": 69.67, "beta": 67.73, "gamma": 62.35}, "sites": [["Cs", "1a", 0, 0, 0], ["Cs", "1a", 0.2587, 0.2735, 0.2419], ["As", "1a", 0.441, 0.508, 0.59], ["As", "1a", 0.7858, 0.7604, 0.6754], ["O", "1a", 0.0549, 0.4838, 0.8416], ["O", "1a", 0.1178, 0.8473, 0.4687], ["O", "1a", 0.4903, 0.6017, 0.8451], ["O", "1a", 0.5834, 0.0744, 0.799], ["O", "1a", 0.735, 0.7097, 0.4051]]}}, "values": {"formation_energy_eV_per_atom": -1.628, "energy_above_hull_meV_per_atom": 42, "cohesive_energy_eV_per_atom": 4.0, "band_gap_eV": 4.42, "gap_is_direct": false, "least_direct_gap_eV": 4.62, "density_g_per_cm3": 4.43, "volume_Å3_per_atom": 20.63, "magnetic_order": "none", "dimensions_of_bonding": 3, "is_polar": true, "nearest_neighbours_Å": {"As–O": 1.66, "Cs–O": 2.95}, "neighbours": {"Cs1": "8 O at 2.95 to 3.68 Å and 4 As at 3.87 to 4.11 Å [2 more As at 4.14 to 4.19 Å]", "Cs2": "7 O at 3.07 to 3.86 Å, 7 As at 3.78 to 4.27 Å and 2 Cs at 3.92 and 4.03 Å [3 more O at 4.28 to 4.38 Å]", "As1": "4 O (2 at 1.79, 1 at 2.05 and 1 at 2.06 Å, the nearest two 106° apart) and 7 Cs at 3.87 to 4.29 Å", "As2": "5 O at 1.66 to 1.94 Å", "O1": "2 As at 1.74 and 2.05 Å (97° apart) and 3 Cs (1 at 3.07, 1 at 3.12 and 1 at 3.86 Å)", "O2": "2 As at 1.79 and 1.94 Å (100° apart) and 2 Cs at 3.09 and 3.18 Å", "O3": "2 As at 1.79 and 1.93 Å (100° apart) and 3 Cs (1 at 3.18, 1 at 3.36 and 1 at 3.39 Å)", "O4": "1 As at 1.66 Å and 3 Cs (1 at 2.95, 1 at 3.01 and 1 at 3.31 Å)", "O5": "2 As at 1.74 and 2.06 Å (97° apart) and 3 Cs (1 at 3.08, 1 at 3.23 and 1 at 3.48 Å)"}, "lowest_mixture_of_other_formulas": [{"formula": "Cs5As3O10", "space_group": "P2_12_12_1", "share_of_atoms": 0.667, "formation_energy_eV_per_atom": -1.785, "structure_is_by_analogy": true}, {"formula": "Cs3As5O9", "space_group": "P31m", "share_of_atoms": 0.21, "formation_energy_eV_per_atom": -1.541, "structure_is_from": "the Materials Project"}, {"formula": "As2O3", "space_group": "P2_1/c", "share_of_atoms": 0.123, "formation_energy_eV_per_atom": -1.265, "structure_is_from": "the Materials Project"}], "energy_above_that_mixture_meV_per_atom": 42}, "notes_on_the_results": {"notes": ["DFT reaches this structure both by itself and after a learned potential has taken the relaxation's first steps. No distortion of lower symmetry was looked for, except any that an order of spins or orbitals brings, so the crystal may be unstable against one.", "The crystal's relaxation moved far from the starting structure.", "Through its 4 O, As1 shares edges with 2 As. Through its 5 O, As2 shares edges with 2 As. That count leaves out Cs.", "No moments survive from a start with parallel spins.", "The band gap is indirect, from the zone-boundary point k = (0.5, 0.5, 0.5) to the zone-boundary point k = (0, 0, 0.5). The least direct gap lies at the zone-boundary point k = (0, 0.5, 0.5). Here k is in the reciprocal axes of the conventional cell."]}, "run_times": {"relaxation_and_ground_state": ["The learned potential PET-MAD, first guess at the structure, which DFT may not use (9 atoms): 14 s on 4 vCPUs (AMD EPYC).", "r²SCAN single point, 2 runs (9 atoms, spin-polarised): 25 s (60 k-points) and 31 s (64 k-points) on 4 vCPUs (Intel Xeon).", "r²SCAN single point (9 atoms, 240 k-points): 20 s on 16 vCPUs (Intel Xeon).", "r²SCAN relaxation (9 atoms, 64 k-points, 7 steps): 15 s on 16 vCPUs (Intel Xeon).", "r²SCAN relaxation, 2 runs (9 atoms): 10 s (36 k-points, 2 steps) and 35 s (48 k-points, 13 steps) on 4 vCPUs (Intel Xeon).", "r²SCAN single point with band energies (9 atoms, 60 k-points, bands at 202 k-points): 14 s on 16 vCPUs (Intel Xeon).", "r²SCAN single point with band energies, 2 runs (9 atoms, 60 k-points): 16 s (bands at 30 k-points) and 21 s (bands at 37 k-points) on 4 vCPUs.", "Together these used 23 vCPU-minutes."]}}